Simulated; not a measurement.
{"material": "amorphous SiO₂/largely crystalline HfO₂ with an oxide layer of 75% Ba and 25% Lu", "family": "dipole layers between amorphous silica and largely crystalline hafnia", "design": {"dopant": "Ba", "codopant": "Lu", "share": 25}, "added_cations_1e14_per_cm2": {"Ba": 5.44, "Lu": 1.81}, "method": "Learned potentials made this structure. NEP89 quenched the two films, and PET-MAD relaxed them, and then, with every mass set to 25 u, melted the middle of the stack at 5000 K, held it at 3200 K for 4.5 ps, cooled it to 1400 K in 9 ps and then to 100 K, and relaxed it. r²SCAN at 500 eV (PAW, Γ point, dipole correction) then relaxed it for up to 12 steps, towards 0.12 eV/Å. Atoms tagged 0 stayed where the potentials put them, and those tagged 2 moved as one body. The undoped stacks' and crystalline oxides' values were calculated beforehand in the DFT code, with the same PAW files. A threshold shift is the vacuum step of a blank, which is the same stack with a layer of HfO₂, less this stack's.", "check_against_measurements": "This method missed its check: for six elements, differences between mean shifts were 0.32 V off, where 0.25 was allowed and predicting no change gives 0.44. That supports a large change's direction, and not its size. The other quantities are unchecked. No measured shift was compared for Ba. No measured shift was compared for Lu.", "limits": "There is no silicon channel, gate metal or fixed charge, and the layer was put at the interface by hand. The potentials have no explicit long-range electrostatics. PET-MAD's energies favour large dipoles more than r²SCAN's do, so it probably exaggerates differences between layers. The slab's free faces can set its gap. The melt's height is fixed by an assumed volume for each oxide, which the added thickness mostly repeats.", "note": "This is one small glass. Its step scatters from glass to glass by 0.6 to 1.2 V, depending on the layer, so only the mean of many is a prediction. A state's shares are as the DFT code divides it among the atoms, and another division would give other shares.", "zero_of_the_shifts": "The blank only adds HfO₂ to HfO₂, which should shift nothing, yet its vacuum step lies 0.26 ± 0.05 V from that of the stack with no layer, for an unknown cause. So the zero of these shifts is unsure by about that much, and those from the blank were mostly more negative than the measured ones.", "threshold_shift_of_all_cells_V": {"mean": -1.091, "standard_error": 0.083, "cells": 128, "mean_from_the_stack_with_no_layer": -0.827}, "r2SCAN": {"vacuum_step_hafnia_less_silica_eV": -1.808, "slab_gap_eV": 3.596, "highest_filled_state_shares": {"O": 0.94, "Si": 0.04, "Hf": 0.0, "Lu": 0.01, "Ba": 0.01}, "lowest_empty_state_shares": {"O": 0.44, "Si": 0.0, "Hf": 0.55, "Lu": 0.0, "Ba": 0.01}, "threshold_shift_V": 0.19, "largest_force_left_eV_per_angstrom": 0.09, "dopants": {"Ba": {"effective_coordination_number": 6.01, "oxygen_bond_angstrom": 2.747, "share_of_its_oxygens_on_Si": 0.68, "share_of_its_oxygens_on_Hf": 0.45}, "Lu": {"effective_coordination_number": 5.17, "oxygen_bond_angstrom": 2.196, "share_of_its_oxygens_on_Si": 0.25, "share_of_its_oxygens_on_Hf": 0.83}}, "Si_O_Si_bridges": 41, "oxygens_on_one_Si": 14, "O_O_bonds": 0}, "structure_from_the_learned_potentials": {"cell_angstrom": [10.5, 10.5, 29.0], "elements": "O O O O Si O Si O O O O O Si O O Si Si Si O Si Si O O O Si O Si O O Si O O O Si O O O O O Si Si O O Si O O O O O Si Si O O O O O O Si Si O Si O O O Si Si O O Si O O Si O O Hf Hf O O O O O O O O O Hf Hf O Hf O Hf Hf Hf Hf O O Hf O Hf O O O O O O O O Hf Hf O Hf Hf Hf O O O Hf O O O O O O Hf O Hf O O O O O O Hf Hf O O O Hf O O O O Hf Hf O Lu Ba O O O O Ba Ba O Ba Ba Ba O O Lu O", "tags": "10110000110111101011100100001110110111110001000101110100000011100101001011211212112221121211122221221211121222221122222121121111121221211112221211111111111111111", "positions_angstrom": [[3.248, 8.435, 9.944], [8.443, 6.073, 7.565], [3.725, 5.206, 12.98], [5.976, 10.136, 14.738], [9.724, 2.888, 8.046], [2.887, 0.908, 7.751], [4.263, 3.494, 6.718], [10.034, 6.24, 5.555], [9.916, 1.101, 11.704], [6.568, 9.558, 9.522], [4.219, 4.968, 6.052], [9.915, 6.579, 9.98], [3.686, 1.681, 8.988], [4.355, 6.083, 10.55], [1.122, 7.403, 11.853], [7.697, 0.242, 5.576], [0.778, 6.213, 10.896], [8.454, 5.959, 5.932], [7.384, 0.949, 10.954], [3.578, 4.379, 14.416], [4.401, 4.721, 11.52], [3.634, 6.554, 7.913], [2.22, 6.694, 5.749], [7.749, 5.221, 9.947], [1.938, 1.7, 6.664], [7.77, 4.581, 5.341], [6.352, 8.117, 5.835], [4.83, 7.526, 5.691], [3.734, 3.354, 11.096], [5.983, 0.265, 10.416], [8.266, 3.177, 11.511], [3.028, 2.708, 5.962], [8.922, 8.873, 8.821], [9.029, 5.605, 9.01], [8.655, 2.882, 6.859], [9.189, 1.968, 9.269], [6.034, 4.56, 11.863], [9.243, 2.146, 16.692], [0.422, 4.862, 11.815], [8.787, 1.784, 10.833], [7.491, 9.409, 8.219], [9.236, 10.458, 5.132], [0.541, 7.594, 7.65], [2.317, 9.74, 10.489], [6.641, 9.567, 5.103], [3.904, 3.24, 8.311], [10.012, 4.357, 8.681], [5.203, 1.241, 9.361], [6.643, 8.289, 7.418], [3.302, 6.807, 9.505], [7.598, 4.648, 11.458], [2.779, 0.821, 10.131], [7.672, 0.173, 7.21], [0.846, 9.371, 9.792], [0.144, 10.117, 7.417], [0.609, 8.67, 5.248], [5.844, 3.1, 6.547], [0.024, 8.908, 8.498], [0.727, 7.261, 6.049], [7.322, 1.73, 5.024], [9.982, 5.035, 13.185], [2.051, 4.136, 14.962], [1.924, 5.988, 9.77], [1.306, 0.767, 5.492], [0.179, 10.134, 5.787], [6.788, 8.85, 15.204], [0.671, 2.4, 7.465], [8.456, 5.432, 12.601], [3.73, 6.478, 6.316], [7.495, 7.1, 5.29], [5.19, 10.369, 11.73], [7.357, 3.101, 5.93], [7.247, 5.283, 19.588], [5.238, 9.027, 20.219], [7.401, 7.241, 23.548], [0.808, 3.915, 19.63], [2.282, 8.728, 19.699], [8.549, 1.992, 23.976], [4.346, 2.971, 14.398], [8.875, 3.743, 22.163], [4.843, 2.058, 20.314], [10.242, 9.005, 20.305], [3.298, 5.488, 23.974], [0.901, 3.739, 21.97], [0.862, 8.991, 23.929], [1.09, 10.475, 19.855], [1.182, 10.24, 16.575], [8.55, 8.99, 23.976], [5.838, 3.842, 19.708], [6.149, 3.744, 21.964], [8.943, 8.976, 18.125], [6.115, 0.501, 19.741], [6.096, 7.106, 19.88], [7.401, 3.742, 23.55], [3.304, 8.995, 23.973], [6.108, 8.993, 23.918], [4.74, 8.994, 22.443], [5.743, 7.583, 15.36], [9.992, 8.992, 22.454], [3.304, 1.992, 23.972], [7.181, 2.319, 19.282], [3.62, 3.742, 22.155], [0.056, 1.855, 20.167], [4.851, 5.532, 20.394], [1.958, 5.58, 19.255], [3.625, 7.242, 22.163], [4.163, 5.417, 15.535], [4.74, 1.994, 22.443], [7.404, 0.24, 23.549], [0.86, 1.993, 23.931], [9.992, 1.993, 22.455], [2.154, 3.74, 23.553], [9.018, 1.8, 18.597], [2.7, 8.977, 16.396], [8.873, 7.245, 22.158], [6.104, 5.493, 23.92], [2.154, 7.242, 23.554], [6.151, 7.24, 21.962], [0.903, 7.245, 21.969], [5.3, 4.267, 17.837], [3.624, 0.244, 22.156], [10.133, 5.597, 20.343], [7.982, 10.481, 19.096], [2.158, 0.241, 23.555], [10.011, 3.662, 14.045], [8.878, 5.67, 18.425], [1.285, 1.385, 15.518], [9.436, 3.774, 18.899], [1.356, 3.242, 17.837], [0.856, 5.496, 23.921], [7.642, 8.899, 16.633], [8.546, 5.494, 23.973], [4.738, 5.491, 22.445], [5.648, 6.026, 16.721], [6.108, 1.995, 23.917], [7.882, 7.609, 19.14], [7.648, 5.987, 16.78], [0.249, 3.268, 15.959], [2.318, 0.374, 18.277], [8.877, 0.242, 22.164], [0.902, 0.241, 21.974], [6.152, 0.241, 21.963], [0.987, 7.182, 19.909], [9.988, 5.495, 22.449], [10.364, 6.319, 14.086], [3.855, 9.176, 18.229], [4.086, 8.477, 13.106], [10.079, 5.12, 16.675], [5.153, 0.29, 18.083], [10.263, 7.271, 18.268], [2.137, 9.88, 12.075], [3.746, 2.281, 16.972], [6.327, 1.71, 13.422], [10.341, 0.065, 18.195], [1.832, 6.387, 16.49], [9.796, 8.998, 12.203], [1.776, 2.117, 12.46], [7.965, 8.355, 14.157], [10.287, 8.802, 16.203], [9.084, 7.123, 15.48], [4.982, 7.238, 18.141]]}, "structure_after_r2SCAN": {"cell_angstrom": [10.5, 10.5, 29.0], "elements": "O O O O Si O Si O O O O O Si O O Si Si Si O Si Si O O O Si O Si O O Si O O O Si O O O O O Si Si O O Si O O O O O Si Si O O O O O O Si Si O Si O O O Si Si O O Si O O Si O O Hf Hf O O O O O O O O O Hf Hf O Hf O Hf Hf Hf Hf O O Hf O Hf O O O O O O O O Hf Hf O Hf Hf Hf O O O Hf O O O O O O Hf O Hf O O O O O O Hf Hf O O O Hf O O O O Hf Hf O Lu Ba O O O O Ba Ba O Ba Ba Ba O O Lu O", "tags": "10110000110111101011100100001110110111110001000101110100000011100101001011211212112221121211122221221211121222221122222121121111121221211112221211111111111111111", "positions_angstrom": [[3.232, 8.459, 9.927], [8.443, 6.073, 7.565], [3.614, 5.255, 12.789], [5.806, 10.265, 14.603], [9.724, 2.888, 8.046], [2.887, 0.908, 7.751], [4.263, 3.494, 6.718], [10.034, 6.24, 5.555], [9.853, 1.128, 11.704], [6.577, 9.537, 9.528], [4.219, 4.968, 6.052], [9.913, 6.613, 9.947], [3.681, 1.696, 8.982], [4.376, 6.098, 10.462], [1.193, 7.425, 11.797], [7.697, 0.242, 5.576], [0.785, 6.249, 10.848], [8.454, 5.959, 5.932], [7.328, 0.996, 10.905], [3.434, 4.484, 14.232], [4.366, 4.724, 11.395], [3.634, 6.554, 7.913], [2.22, 6.694, 5.749], [7.714, 5.241, 9.878], [1.938, 1.7, 6.664], [7.77, 4.581, 5.341], [6.352, 8.117, 5.835], [4.83, 7.526, 5.691], [3.737, 3.332, 10.983], [5.96, 0.26, 10.367], [8.228, 3.217, 11.458], [3.028, 2.708, 5.962], [8.923, 8.876, 8.819], [9.032, 5.611, 8.996], [8.655, 2.882, 6.859], [9.186, 1.965, 9.258], [5.98, 4.556, 11.796], [9.109, 2.35, 16.483], [0.362, 4.911, 11.74], [8.742, 1.809, 10.81], [7.491, 9.409, 8.219], [9.236, 10.458, 5.132], [0.541, 7.594, 7.65], [2.303, 9.775, 10.472], [6.641, 9.567, 5.103], [3.904, 3.24, 8.311], [10.012, 4.357, 8.681], [5.195, 1.213, 9.289], [6.643, 8.289, 7.418], [3.291, 6.835, 9.476], [7.536, 4.671, 11.378], [2.764, 0.85, 10.117], [7.672, 0.173, 7.21], [0.841, 9.39, 9.782], [0.144, 10.117, 7.417], [0.609, 8.67, 5.248], [5.844, 3.1, 6.547], [0.024, 8.908, 8.498], [0.727, 7.261, 6.049], [7.322, 1.73, 5.024], [9.881, 5.143, 13.059], [1.902, 4.314, 14.767], [1.929, 5.988, 9.735], [1.306, 0.767, 5.492], [0.179, 10.134, 5.787], [6.662, 8.993, 14.984], [0.671, 2.4, 7.465], [8.36, 5.524, 12.49], [3.73, 6.478, 6.316], [7.495, 7.1, 5.29], [5.133, 10.375, 11.656], [7.357, 3.101, 5.93], [7.155, 5.511, 19.331], [5.149, 9.257, 19.944], [7.335, 7.487, 23.268], [0.717, 4.144, 19.38], [2.2, 8.948, 19.432], [8.483, 2.237, 23.696], [4.144, 3.048, 14.231], [8.809, 3.988, 21.883], [4.743, 2.29, 20.036], [10.162, 9.24, 20.028], [3.232, 5.734, 23.693], [0.835, 3.984, 21.69], [0.796, 9.236, 23.648], [1.011, 10.702, 19.573], [1.083, 10.429, 16.304], [8.484, 9.235, 23.696], [5.766, 4.063, 19.452], [6.083, 3.989, 21.683], [8.847, 9.201, 17.866], [6.026, 0.726, 19.467], [6.016, 7.332, 19.603], [7.335, 3.987, 23.269], [3.238, 9.241, 23.692], [6.042, 9.238, 23.637], [4.674, 9.239, 22.163], [5.654, 7.689, 15.095], [9.926, 9.238, 22.174], [3.237, 2.238, 23.692], [7.102, 2.535, 19.062], [3.554, 3.987, 21.875], [-0.026, 2.073, 19.924], [4.769, 5.764, 20.117], [1.849, 5.808, 18.956], [3.559, 7.488, 21.883], [4.054, 5.532, 15.319], [4.674, 2.239, 22.162], [7.338, 0.486, 23.269], [0.793, 2.239, 23.651], [9.926, 2.238, 22.175], [2.088, 3.986, 23.273], [8.932, 2.017, 18.376], [2.599, 9.155, 16.126], [8.807, 7.49, 21.878], [6.038, 5.738, 23.64], [2.088, 7.487, 23.273], [6.085, 7.486, 21.681], [0.837, 7.49, 21.689], [5.239, 4.427, 17.577], [3.558, 0.49, 21.876], [10.05, 5.852, 20.074], [7.884, 10.7, 18.828], [2.092, 0.487, 23.274], [9.862, 3.786, 13.921], [8.799, 5.883, 18.182], [1.177, 1.573, 15.26], [9.342, 3.991, 18.69], [1.264, 3.39, 17.632], [0.79, 5.742, 23.641], [7.519, 9.044, 16.408], [8.48, 5.74, 23.692], [4.671, 5.737, 22.165], [5.555, 6.178, 16.474], [6.042, 2.24, 23.636], [7.814, 7.825, 18.893], [7.551, 6.146, 16.545], [0.148, 3.443, 15.773], [2.238, 0.562, 17.995], [8.81, 0.487, 21.883], [0.836, 0.486, 21.693], [6.085, 0.486, 21.683], [0.898, 7.417, 19.615], [9.922, 5.74, 22.168], [10.261, 6.463, 13.91], [3.776, 9.376, 17.946], [4.017, 8.418, 12.945], [10.011, 5.302, 16.488], [5.074, 0.503, 17.814], [10.173, 7.506, 17.972], [2.091, 9.929, 12.05], [3.644, 2.474, 16.788], [6.149, 1.8, 13.266], [10.259, 0.282, 17.926], [1.724, 6.616, 16.182], [9.813, 9.047, 12.138], [1.708, 2.17, 12.369], [7.842, 8.526, 13.933], [10.177, 9.033, 15.903], [8.965, 7.308, 15.276], [4.912, 7.436, 17.861]]}, "run_times": ["melt and quench of 2 cells with the learned potential PET-MAD, 64 runs (161 atoms): 1,954 to 5,116 s each on 4 vCPUs (AMD EPYC, Intel Xeon).", "r²SCAN relaxation, 128 runs (161 atoms): 110 to 1,022 s each on 16 vCPUs (AMD EPYC, Intel Xeon).", "HSE06 single point, 4 runs (161 atoms): 421 to 685 s each on 16 vCPUs (AMD EPYC, Intel Xeon)."]}